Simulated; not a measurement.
{"step": "CNH* → CN* + H*", "face": "Mo₃Si(110)", "about": "Part of a network of reactions for the thermal atomic layer deposition of Mo3Si on itself. The slab was cut from the crystal at rev-vdW-DF2's lattice (a = 4.891 Å), and is 6.7 Å thick, with its lowest 44% of atoms held and Si outermost. In rev-vdW-DF2 it had the lowest surface energy of 15 endings of 5 low-index faces that aren't polar, each in its smallest cell, at chemical potentials midway between those of the film's equilibria with its two neighbouring solids. In rev-vdW-DF2's tests of this slab with Cl, CO and an adatom, a finer k-mesh than the energies' moved an energy of adsorption by up to 0.008 eV (0.5%), a wider cell (where the site was the same) by 0.005 eV (0.3%), and more held layers by 0.05 eV (3.1%), where the percentages are of those energies' mean size.", "method": "Plane-wave PAW DFT in our DFT code. rev-vdW-DF2 made the structures and vibrations, from starts that learned potentials proposed, and r²SCAN+rVV10, optB88-vdW and RPBE are single points on those structures. optB88-vdW is close kin to rev-vdW-DF2, so their agreement shows little, and RPBE has no dispersion, so it binds large fragments too weakly. A star marks what is adsorbed. Each fragment is alone in its cell on a clean face, where a film that grows is crowded and rough. Energies are electronic, with no zero-point energy unless they say so. The slab is Mo48Si24, with its lowest 32 atoms held, in a cell of 1.35 nm² by 22.5 Å, with a dipole correction. Its k-mesh is 2×2 shifted for structures and 3×3 shifted for energies, which are extrapolated from a Gaussian smearing of 0.2 eV. Each energy had a search for lower electronic states. rev-vdW-DF2's also tested for a magnet, and the other methods have spin only where it found one. Wavenumbers are with the slab held still, so by the reduced mass the stretch of a bond to one of its atoms is too low, by up to about half where that atom is much the lighter. Reactants and products are each at their lowest found, and apart, from runs that aren't among those timed here. Atoms count as bonded within 1.22 times the sum of their covalent radii plus 0.1 Å, and hollows of different stacking aren't told apart.", "search": "The learned potential PET-MAD began 18 scans and 40 guesses with the bonds half made, and refined the lowest, which it also tried at 24 other places. Another learned potential climbed from 32 copies of the lowest tops. DFT tried 3 of the lowest paths, and a lower one may exist. Moves between sites and conformers are taken to be faster than the step. One calculator jumped between all these structures, which is the likely cause of any warning on its trajectory's energy.", "known_errors": ["Against 15 barriers of small molecules on Ru, Rh, Ir and NiAl, derived from measurements (three are those of functionals that match molecular beams, one of them RPBE), the mean absolute error was 0.41 eV (46% of the mean size) in rev-vdW-DF2, 0.50 (55%) in r²SCAN+rVV10, 0.35 (39%) in optB88-vdW and 0.16 (18%) in RPBE. On average rev-vdW-DF2 put the 7 from the gas 0.56 eV (77%) too low, the 5 splittings on the surface 0.29 eV (31%) too low and the 3 recombinations 0.28 eV (22%) too high. In rev-vdW-DF2, 29 differences between them of over 0.2 eV (0.87 on average) were 58% off, and 86% had the right sign. So rev-vdW-DF2 missed our pass mark (0.2 eV and 25%, with differences under 50% off and 85% right in sign). RPBE met it. Trends between faces are barely tested. No measured case had a halogen, a precursor or a large ligand, or was on Mo or a silicide.", "A random 162 steps were searched again on PET-MAD alone, about three times as hard and from another seed. In rev-vdW-DF2 its top was over 0.1 eV lower (about 14% of a typical barrier) in 24, and that much higher in 11. Only 10 of the lower ones were converged saddles that lead to the products, and those were at most 0.5 eV lower.", "As a test of the program alone, VASP made r²SCAN+rVV10 single points on the same structures for 1099 steps of smaller fragments without spin. Its barriers differed from our DFT code's by a mean 0.004 eV (0.6% of their mean size), and by at most 0.03."], "outcome": "The top is a saddle that was converged on DFT's forces, with a negative curvature along its mode. DFT relaxations from its two sides gave the structures before and after it. Those could stop at 0.05 eV/Å, so either may be a shelf and no true minimum.", "top_above_the_reactants_eV": {"rev-vdW-DF2": 0.9, "r²SCAN+rVV10": 0.86, "optB88-vdW": 0.94, "RPBE": 1.02, "range": "0.16 eV, 17% of their mean size (0.08 eV without RPBE)"}, "reaction_energy_eV": {"rev-vdW-DF2": 0.35, "r²SCAN+rVV10": 0.32, "optB88-vdW": 0.45, "RPBE": 0.63, "range": "0.31 eV, 71% of their mean size (0.13 eV without RPBE)", "signs": "agree"}, "rates": {"about": "By transition-state theory, at kT/h over the highest in free energy of the top and the two sides, with no tunnelling, diffusion or count of equivalent paths. Where two fragments meet, a constant is per site, and is to be multiplied by both coverages. The adsorbate's atoms vibrate harmonically on a rigid slab, with imaginary modes and those under 50 cm⁻¹ raised to that, which understates the entropy of what is loosely bound.", "°C": [200, 300, 400], "forward": {"rev-vdW-DF2_zero_point_change_to_the_top_eV": -0.13, "rev-vdW-DF2_prefactor_over_the_top_at_300_°C_per_s": "5.2e+11", "log10_rate_constant_per_s": {"rev-vdW-DF2": [3.5, 5.0, 6.0], "r²SCAN+rVV10": [4.0, 5.3, 6.3], "optB88-vdW": [3.1, 4.6, 5.6], "RPBE": [2.2, 3.8, 5.0], "range": [1.8, 1.5, 1.3], "range_without_RPBE": [0.9, 0.7, 0.7]}}, "backward": {"rev-vdW-DF2_zero_point_change_to_the_top_eV": -0.06, "rev-vdW-DF2_prefactor_over_the_top_at_300_°C_per_s": "2.2e+13", "log10_rate_constant_per_s": {"rev-vdW-DF2": [8.0, 9.0, 9.7], "r²SCAN+rVV10": [8.2, 9.2, 9.8], "optB88-vdW": [8.7, 9.6, 10.2], "RPBE": [9.7, 10.4, 10.9], "range": [1.7, 1.4, 1.2], "range_without_RPBE": [0.7, 0.6, 0.5]}}}, "in_rev-vdW-DF2": {"apart": {"CNH*": "C to 1 Mo", "CN*": "C to 2 Mo and 1 Si; N to 1 Mo and 1 Si", "H*": "H to 3 Mo"}, "along_the_path": {"before": {"eV_against_the_top_on_the_structures_mesh": -0.15, "parting_N2–H3_Å": 1.07, "bonded": "C to 1 Mo and 1 Si; N to 1 Mo"}, "top": {"eV_against_the_top_on_the_structures_mesh": 0.0, "parting_N2–H3_Å": 1.4, "bonded": "C to 1 Mo and 1 Si; N to 1 Mo; H to 1 Mo"}, "after": {"eV_against_the_top_on_the_structures_mesh": -0.31, "parting_N2–H3_Å": 2.41, "bonded": "C to 1 Mo and 1 Si; N to 1 Mo; H to 2 Mo and 1 Si"}}, "at_the_top": {"bonds_to_the_slab_Å": {"C1–Si(s)": [1.84], "C1–Mo(s)": [2.29], "N2–Mo(s)": [2.43], "H3–Mo(s)": [1.89]}, "own_bonds_Å": {"C1–N2": 1.22}, "bader_charge_e": -1.09, "bader_charges_e": {"C1": 0.01, "N2": -1.1, "H3": -0.0}, "work_function_eV": {"clean": 4.7, "with_it": 4.89}, "d_band_centre_of_the_bonded_atoms_when_clean_eV": -0.28, "largest_move_of_a_slab_atom_Å": 0.16, "wavenumbers_cm-1": "955i 124 287 318 412 441 571 1351 1796", "structure_Å": "C1 0.00 0.00 1.31; N2 0.78 -0.73 1.90; H3 1.63 -1.54 1.14; Mo(s) 0.66 -1.28 -0.47; Si(s) -1.08 0.76 0.03"}}, "run_times": ["a search for a fragment's poses with the learned potential PET-MAD (75 atoms): 149 s on 16 vCPUs (AMD EPYC).", "a search for a step's saddles with the learned potential PET-MAD (75 atoms): 562 s on 16 vCPUs (AMD EPYC).", "rev-vdW-DF2 search for a saddle and its ends in our DFT code, with the learned potential PET-MAD choosing the steps, 2 runs (75 atoms): 317 to 714 s each on 16 vCPUs (AMD EPYC, Intel Xeon).", "rev-vdW-DF2 relaxation of a slab in our DFT code (72 atoms): 31 s on 16 vCPUs (AMD EPYC).", "rev-vdW-DF2 single point on a slab in our DFT code, with a search for lower electronic states, 3 runs (72 to 75 atoms): 19 to 259 s each on 16 vCPUs (AMD EPYC).", "r²SCAN+rVV10 single point on a slab in our DFT code, with a search for lower electronic states, 2 runs (72 to 75 atoms): 95 to 120 s each on 16 vCPUs (AMD EPYC).", "optB88-vdW single point on a slab in our DFT code, with a search for lower electronic states, 2 runs (72 to 75 atoms): 30 to 40 s each on 16 vCPUs (AMD EPYC).", "RPBE single point on a slab in our DFT code, with a search for lower electronic states, 2 runs (72 to 75 atoms): 35 to 39 s each on 16 vCPUs (AMD EPYC).", "searches for saddles and their ends with a learned potential, and not DFT (75 atoms): 15 s on one shared H100.", "rev-vdW-DF2 force constants of an adsorbate by finite differences in our DFT code (75 atoms): 990 s on 16 vCPUs (Intel Xeon)."]}